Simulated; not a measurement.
{"formula": "Hf4Ti3Nb", "space_group": "Pmm2", "property": "Bader charges", "method": {"name": "r²SCAN, with Bader's analysis of the density", "program": "our DFT code", "known_error": "In our tests on over 100 crystals, our DFT code's and VASP's mean charges of an element differed by 0.01 e in the median, and by about 0.3 e at most, in perchlorates, where our DFT code's match a calculation with all the electrons."}, "notes": ["Sites are numbered by element in the order of the structure's list, and are given only where an element's atoms differ by 0.05 e or more.", "A Bader charge is not an oxidation state: in a salt it's usually smaller, and in an alloy it also counts how the atoms share the space.", "Our own script averages the atoms' charges, and gives any maximum of the density on a bond between two like atoms of a non-metal or metalloid to those atoms.", "Electrons between the atoms, as in an electride, count as an atom's unless the density has a maximum there.", "The values leave out spin–orbit coupling."], "values": {"mean_charges_e": {"Hf": 0.26, "Ti": 0.06, "Nb": -1.23}, "charges_of_unlike_sites_e": {"Hf1": 0.54, "Hf2": 0.28, "Hf3": 0.1, "Hf4": 0.11, "Ti1": -0.01, "Ti2": -0.03, "Ti3": 0.23}, "mean_basin_volumes_Å3": {"Hf": 20.5, "Ti": 17.2, "Nb": 25.6}}, "structure": {"cell": {"a": 3.009, "b": 4.714, "c": 11.239}, "sites": [["Hf", "1a", 0, 0, 0], ["Hf", "1b", 0, 0.5, 0.3582], ["Hf", "1c", 0.5, 0, 0.5025], ["Hf", "1d", 0.5, 0.5, 0.8521], ["Ti", "1a", 0, 0, 0.74], ["Ti", "1b", 0, 0.5, 0.6171], ["Ti", "1c", 0.5, 0, 0.2434], ["Nb", "1d", 0.5, 0.5, 0.1122]], "relaxed_in": "r²SCAN", "starting_structure": "a calculated one from the Alexandria database"}, "ground_state": {"method": "r²SCAN", "program": "our DFT code", "energy_above_hull_meV_per_atom": 55, "magnetic_order": "none"}, "run_times": {"this_property": ["Our DFT code, r²SCAN single point with Bader charges (8 atoms, 576 k-points): 74 s on 4 vCPUs (AMD EPYC)."]}}